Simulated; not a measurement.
{"formula": "PuFe2Si2", "space_group": "C2/m", "property": "magnetic ground state among collinear orders", "method": {"name": "r²SCAN", "program": "dft", "known_error": "On compounds of Ce, Yb and the actinides in our tests, it told rightly whether a magnet has a net moment or is an antiferromagnet in 29 of 41, and gave moments to 30 of 43 that have no magnetic order."}, "notes": ["The moments are spins alone, and a site's is that within a sphere whose radius is about 0.4 of its atom's shortest bond.", "The values with spin–orbit coupling rest on a further run, with no atom moved and the spins started along c. All the others leave it out. A small change in an actinide's spin doesn't show that the coupling matters little.", "A partly filled 5f shell has several states in r²SCAN, and a calculation can end in one that is up to 0.1 eV per atom above the lowest, with another gap and another ranking of the magnetic orders. In our tests, r²SCAN's volumes for metals with moments on plutonium ran from 6% too small to 10% too large. An order of the 5f electrons can distort a crystal far more here than it really does: in our tests it strained a cubic one by 3.5%.", "The moments on plutonium are the spins alone, without the orbital moment, which opposes the spin and is usually as large or larger. The real moments on plutonium, and their order, may be quite different, and in many such metals they vanish. With five 5f electrons plutonium's real moment is about 1 μB at most, and with six it is zero, so a larger spin here doesn't mean a larger real moment.", "Plain r²SCAN's moments in the antiferromagnetic metals that we tested were about right where the measured ones are large, but 1 to 2 μB too high where those are about 2 μB or less. Plain r²SCAN also gives moments, small or large, to many metals that have no magnetic order.", "DFT can miss strong correlation in the 5f bands of plutonium, so the real states at the Fermi level may be quite different."], "caution": "Some of these results are doubtful; see the notes after them.", "structure": {"cell": {"a": 5.66, "b": 5.587, "c": 5.659, "beta": 118.21}, "sites": [["Pu", "2a", 0, 0, 0], ["Fe", "4h", 0, 0.232, 0.5], ["Si", "4i", 0.388, 0, 0.7552]], "relaxed_in": "r²SCAN", "starting_structure": "a calculated one from the Materials Project"}, "values": {"magnetic_order": "antiferromagnetic", "kind_of_order_is_decided_in_this_method": true, "net_moment_μB_per_formula_unit": 0.0, "site_moments_μB": {"Pu": [4.78, -4.78], "Fe": [2.38, -2.38]}, "with_spin_orbit": {"sizes_of_spin_moments_μB": {"Pu": 4.53, "Fe": 2.38}}, "without_it_on_the_same_k_points": {"sizes_of_spin_moments_μB": {"Pu": 4.78, "Fe": 2.38}}, "list_of_orders": [{"order": "the ground state's order (spins opposed in half of the Fe–Fe pairs at 2.81 Å, half of the Fe–Pu pairs at 3.19 Å and all of the Fe–Fe pairs at 4.99 Å)", "energy_meV_per_magnetic_atom": -59}, {"order": "spins opposed in half of the Fe–Fe pairs at 2.81 Å, half of the Fe–Pu pairs at 3.19 Å and none of the Fe–Fe pairs at 4.99 Å", "energy_meV_per_magnetic_atom": -32}, {"order": "Fe opposed to Pu (spins opposed in none of the Fe–Fe pairs at 2.81 Å, all of the Fe–Pu pairs at 3.19 Å and none of the Fe–Fe pairs at 4.99 Å)", "energy_meV_per_magnetic_atom": -6.9}, {"order": "parallel spins", "energy_meV_per_magnetic_atom": 0}, {"order": "spins opposed in all of the Fe–Fe pairs at 2.81 Å, half of the Fe–Pu pairs at 3.19 Å and none of the Fe–Fe pairs at 4.99 Å", "energy_meV_per_magnetic_atom": 16.1}]}, "ground_state": {"method": "r²SCAN", "program": "dft", "energy_above_hull_meV_per_atom": 0}, "notes_on_the_results": {"notes": ["By their coarse meshes of k-points, the list's energies can be several meV off.", "The crystal's relaxation began in space group I4/mmm with 5 atoms in the primitive cell, and didn't keep that symmetry.", "Spins are parallel out to 2.59 Å, and opposed in all of the Fe–Fe pairs at 2.84 Å and in none at 2.99 Å. The spins form alternating (1 0 −1) layers, 2.4 Å apart. In the usual tetragonal axes of the undistorted crystal, they are (112) layers.", "This is the lowest state found from 21 collinear starts. The list's distances and energies, per Pu or Fe atom, are from rougher runs with fewer k-points, on one structure close to the final one. With the two compared states relaxed and with the full k-points, this state lies 8.0 meV per Pu or Fe atom below parallel spins. The list leaves out further states, from +0.2 up."]}}